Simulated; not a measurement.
{"formula": "CuGa(SO4)2", "space_group": "C2/m", "property": "dielectric response", "method": {"name": "r²SCAN perturbation theory, at 0 K", "program": "dft", "known_error": "In our tests against measurements, in r²SCAN, electronic permittivities under 5, in transition metals' compounds, were typically 10% off (4 crystals), and static ones under 20 were 4% off (85, mostly measured at room temperature)."}, "notes": ["Our six compounds of Cu had electronic permittivities 15 to 38% too high.", "The indices and the reflectance, at normal incidence, hold well below the gap and above the vibrations, and the polarisability is by Clausius and Mossotti's relation. A single permittivity is a mean over directions, and the single index and the reflectance follow from the mean electronic permittivity. The principal indices are listed lowest first, and the birefringence is their spread.", "Tensors have x along a and y in the plane of a and b, and a Born tensor is that of the atom at its site's listed position, with a row for each direction of the field. An element's sites are numbered in the structure's order.", "The listed frequencies are harmonic, at Γ and transverse, with each degenerate set given once. Stability away from Γ wasn't calculated.", "The remaining notes are on the crystal's structure and ground state.", "r²SCAN binds monovalent Cu in oxides too weakly against divalent Cu and the metal, by about 0.1 eV for each Cu atom in our test against measurement. So it makes Cu₂O unstable against CuO and Cu, though the real one is stable.", "r²SCAN puts Cu's and Ag's filled d levels too high, so such a compound's gap is typically 0.8 to 1.5 eV too narrow, and can close."], "values": {"static_permittivity": 6.73, "electronic_permittivity": 2.81, "ionic_permittivity": 3.93, "refractive_index": 1.68, "principal_refractive_indices": [1.649, 1.669, 1.708], "birefringence": 0.058, "reflectance_below_the_gap": 0.064, "electronic_polarisability_Å3_per_formula_unit": 13.6, "static_permittivity_tensor": [[5.82, 0, -0.42], [0, 8.06, 0], [-0.42, 0, 6.33]], "electronic_permittivity_tensor": [[2.84, 0, 0.1], [0, 2.78, 0], [0.1, 0, 2.8]], "born_charges_e": [{"site": "Cu", "mean": 1.05, "tensor": [[1.18, 0, -0.05], [0, 0.67, 0], [0.11, 0, 1.29]]}, {"site": "Ga", "mean": 3.63, "tensor": [[3.72, 0, 0.6], [0, 3.93, 0], [-0.52, 0, 3.24]]}, {"site": "S", "mean": 3.93, "tensor": [[4.01, 0, 0.03], [0, 4.12, 0], [0.4, 0, 3.66]]}, {"site": "O1", "mean": -1.28, "tensor": [[-1.26, 0, -0.68], [0, -0.75, 0], [-0.59, 0, -1.82]]}, {"site": "O2", "mean": -1.62, "tensor": [[-2.26, 0, 0.86], [0, -0.98, 0], [0.83, 0, -1.62]]}, {"site": "O3", "mean": -1.69, "tensor": [[-1.47, -0.91, -0.25], [-0.87, -2.35, -0.32], [-0.22, -0.44, -1.25]]}], "infrared_active_frequencies_cm-1": [69, 80, 110, 154, 185, 238, 257, 313, 360, 475, 488, 579, 583, 684, 1030, 1058, 1107, 1185], "permittivity_that_each_adds": [0.16, 0.59, 0.06, 0.27, 0.91, 0.43, 0.36, 0.24, 0.14, 0.02, 0.04, 0.05, 0.01, 0.06, 0.05, 0.24, 0.18, 0.13], "other_optical_frequencies_cm-1": [35, 160, 168, 223, 248, 349, 464, 475, 580, 584, 681, 1016, 1043, 1083, 1257], "highest_polar_longitudinal_frequency_cm-1": 1271}, "structure": {"cell": {"a": 8.051, "b": 5.131, "c": 7.43, "beta": 99.29}, "sites": [["Cu", "2a", 0, 0, 0], ["Ga", "2c", 0, 0, 0.5], ["S", "4i", 0.3256, 0, 0.2922], ["O", "4i", 0.2254, 0, 0.1109], ["O", "4i", 0.226, 0, 0.4422], ["O", "8j", 0.064, 0.2655, 0.6899]], "relaxed_in": "r²SCAN", "starting_structure": "a calculated one, made by putting other elements into a structure from the Materials Project or the Crystallography Open Database and relaxing it with the learned potential PET-OMat"}, "ground_state": {"method": "r²SCAN", "program": "dft", "energy_above_hull_meV_per_atom": 41, "magnetic_order": "none"}, "notes_on_the_results": {"notes": ["Of the 3.93 that the ions add to the mean permittivity, 0.91 comes from the vibration at 185 cm⁻¹ (kinetic energy 66% O and 33% Ga), 0.59 from that at 80 cm⁻¹ (77% Cu and 13% O) and 0.43 from that at 238 cm⁻¹ (68% Ga and 21% O). The lowest vibration that adds 0.1 or more is at 69 cm⁻¹ (78% Cu and 11% O), and adds 0.16. The polar vibrations' mean frequency, weighted by what each adds and taken over inverse squares, is 145 cm⁻¹.", "The lowest optical vibration's kinetic energy is 99% O, and the highest one's 58% O and 42% S.", "The structure's symmetry forbids piezoelectricity."]}, "run_times": {"this_property": ["r²SCAN DFPT Γ-point phonons, permittivity and Born charges with their ground state (12 atoms, 108 k-points, further k-points of its own for the field's response): 94 s on 16 vCPUs (Intel Xeon)."]}}